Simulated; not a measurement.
{"material": "amorphous Sn₆₇Zn₁₇In₁₆ oxide", "family": "amorphous oxide semiconductors", "design": {"base": "Sn", "second": "In", "second_percent": 16, "third": "Zn", "third_percent": 17, "fourth": null, "fourth_percent": 0}, "nominal_atomic_percent": {"In": 5.82, "O": 63.64, "Sn": 24.36, "Zn": 6.18}, "method": "One cell of this glass, which learned potentials quenched from the melt and DFT then relaxed. One cell's values scatter about the glass's. Springs kept the hot anions from pairing. So fast a quench leaves more disorder than a real glass has, and the composition may really crystallise or unmix. VASP then calculated the cells in r²SCAN+rVV10 at one k-point, without spin. A cell counts as relaxed if no force is over 0.15 eV/Å. A learned potential proposes how the ions follow a strain or a field, and directions in which it slides are pinned. That can leave one cell's modulus a fifth too high. The moduli are Voigt's averages, an upper bound. Neighbours are counted within 1.32 times the cation's usual distance to its three nearest anions, and their means are over the cations. The mean bond length averages each kind of bond's median. The formation energy is from the elements' crystals and molecules, whose runs had their own cutoff and k-meshes, with no correction. The electrons' responses are plain r²SCAN's. The spectrum is of independent electrons on a finer mesh, with the empty bands raised by HSE06's shift. Tauc's line is fitted where α is 30,000 to 200,000 per cm, and no gap is given where it ends well below the cells' lowest transitions. The index is at 633 nm, from ε∞ in a finite field, with that spectrum's dispersion.", "check_against_measurements": {"summary": "Against measurements on dense films and bulk glasses of oxides and oxynitrides, this method's mean error, and its root-mean-square error in a change, were: density 1% low and 5% (45 cases); Young's modulus 18% low and 21% (29 cases); index 1% high and 3% (34 cases); dielectric constant κ 3% low and 37% (76 cases); Tauc gap 13% low and 23% (31 cases, and 1 with no value). Over amorphous materials of all sorts, they were 1% high and 2% for 50 bond lengths, and 1% high and 13% for 53 coordination numbers. No formation energy or thermal conductivity was compared.", "properties": {"density": {"bar": "met", "least_change_taken_as_resolved": "12%"}, "Young's modulus": {"bar": "missed, with an error in a change of 21% (23% among films), against a bar of 11% and 64% for predicting no change", "least_change_taken_as_resolved": "26%"}, "refractive index": {"bar": "missed, with an error in a change of 4.1% among films, against a bar of 3.5% and 19% for predicting no change", "least_change_taken_as_resolved": "7%"}, "dielectric constant κ": {"bar": "missed, with an error in a change of 37% (45% among films), against a bar of 15% and 90% for predicting no change", "least_change_taken_as_resolved": "57%"}, "mean bond length": {"bar": "missed, with an error in a change of 2.7% among films, against a bar of 2% and 22% for predicting no change", "least_change_taken_as_resolved": "4%"}, "mean coordination number": {"bar": "missed, with an error in a change of 13% (15% among films), against a bar of 10% and 69% for predicting no change", "least_change_taken_as_resolved": "17%"}}}, "atoms_in_the_cell": {"In": 6, "O": 66, "Sn": 25, "Zn": 7}, "density_g_per_cm3": 6.404, "youngs_modulus_gpa": 99.949, "mean_coordination": 5.526, "mean_bond_length_angstrom": 2.067, "formation_energy_ev_per_atom": -1.706, "bulk_modulus_gpa": 79.817, "shear_modulus_gpa": 38.701, "failures": [], "structure_from_the_learned_potential": {"cubic_cell_side_angstrom": 11.089, "positions_angstrom": {"In": [[10.621, 6.196, 0.772], [0.912, 3.032, 6.24], [10.633, 10.996, 6.266], [1.162, 5.68, 3.772], [2.256, 6.82, 9.59], [5.374, 10.901, 2.287]], "O": [[0.979, 3.528, 3.494], [5.922, 3.148, 10.077], [4.423, 5.148, 5.489], [2.516, 1.827, 5.191], [0.921, 2.51, 8.354], [1.809, 11.008, 10.423], [8.502, 0.013, 6.142], [0.587, 1.991, 0.408], [10.771, 4.546, 7.185], [10.33, 1.934, 5.772], [5.126, 6.507, 1.753], [3.614, 1.794, 9.805], [1.835, 7.113, 7.523], [7.642, 4.153, 1.521], [4.378, 3.865, 7.626], [10.198, 5.139, 2.574], [4.09, 10.75, 3.949], [9.537, 10.71, 9.808], [9.163, 5.735, 5.103], [2.744, 1.521, 2.401], [2.623, 8.084, 0.156], [2.251, 4.771, 8.783], [6.86, 5.542, 7.056], [8.063, 6.931, 1.995], [6.506, 8.761, 8.249], [3.909, 4.481, 2.928], [6.477, 9.391, 3.142], [4.433, 6.83, 7.72], [7.737, 3.228, 6.586], [1.478, 5.582, 1.591], [5.112, 7.798, 4.963], [5.941, 1.647, 1.604], [10.304, 4.166, 0.099], [2.996, 6.911, 3.707], [9.28, 6.891, 7.508], [8.217, 10.48, 1.043], [7.047, 5.649, 10.184], [5.757, 10.499, 6.077], [2.884, 9.598, 6.018], [4.021, 5.777, 10.424], [1.841, 4.797, 5.61], [9.017, 4.054, 8.962], [3.536, 9.351, 8.82], [10.952, 8.119, 1.338], [2.094, 9.423, 2.888], [5.537, 2.268, 5.182], [9.213, 9.061, 3.912], [0.634, 8.638, 9.37], [4.223, 10.982, 0.576], [6.587, 5.204, 4.239], [10.819, 8.953, 6.66], [8.267, 1.973, 0.061], [6.358, 11.082, 9.506], [6.045, 8.781, 0.075], [0.161, 6.127, 9.843], [9.751, 1.76, 2.17], [1.138, 11.009, 7.551], [8.36, 3.242, 3.822], [0.288, 10.78, 4.323], [8.566, 7.961, 10.451], [4.034, 0.738, 7.566], [3.081, 3.526, 0.371], [7.549, 0.751, 3.805], [0.189, 7.466, 4.292], [0.111, 10.565, 1.466], [7.666, 8.196, 5.747]], "Sn": [[2.612, 1.405, 0.454], [5.183, 10.257, 8.068], [3.378, 8.794, 4.323], [9.882, 0.649, 0.405], [3.098, 5.54, 6.978], [8.826, 4.963, 7.101], [7.745, 2.171, 2.17], [9.687, 7.648, 5.635], [6.727, 6.954, 0.448], [7.771, 3.847, 10.534], [5.85, 3.958, 6.184], [0.07, 9.187, 3.136], [4.882, 6.084, 3.779], [4.032, 3.809, 9.616], [4.237, 0.818, 5.622], [8.405, 1.874, 5.28], [7.745, 9.775, 10.221], [7.355, 9.992, 4.861], [1.047, 9.353, 0.118], [1.709, 9.115, 7.584], [6.105, 7.391, 6.839], [8.302, 5.226, 3.259], [3.422, 5.343, 1.201], [0.07, 4.151, 9.167], [11.038, 3.305, 1.825]], "Zn": [[2.227, 1.015, 8.636], [8.177, 8.92, 2.197], [10.007, 7.645, 9.097], [5.598, 1.327, 10.705], [4.128, 9.25, 10.752], [2.917, 3.032, 3.632], [1.885, 0.358, 3.591]]}}, "structure_relaxed_by_dft": {"cubic_cell_side_angstrom": 11.027, "positions_angstrom": {"In": [[9.709, 6.433, 0.439], [0.876, 3.113, 6.078], [10.563, 10.88, 6.424], [1.051, 5.71, 3.706], [1.965, 6.755, 9.684], [5.347, 10.875, 2.301]], "O": [[0.844, 3.583, 3.548], [6.078, 3.145, 9.907], [4.448, 5.279, 5.602], [2.356, 1.774, 5.136], [1.058, 2.646, 8.229], [1.814, 10.857, 10.559], [8.445, 10.968, 6.104], [0.672, 2.136, 0.254], [10.711, 4.578, 7.093], [10.289, 1.866, 5.844], [4.942, 6.637, 1.904], [3.694, 1.75, 9.758], [1.844, 7.118, 7.535], [7.494, 4.096, 1.509], [4.335, 3.791, 7.581], [10.061, 5.269, 2.361], [3.964, 10.682, 3.858], [9.468, 10.802, 9.615], [9.113, 5.657, 5.016], [2.555, 1.562, 2.397], [2.814, 7.844, 0.229], [2.459, 4.861, 8.993], [6.782, 5.428, 7.055], [7.865, 6.851, 1.846], [6.601, 8.787, 8.162], [3.889, 4.478, 3.012], [6.341, 9.299, 3.127], [4.462, 6.801, 7.881], [7.615, 3.113, 6.456], [1.448, 5.288, 1.486], [4.954, 7.831, 5.02], [5.896, 1.688, 1.637], [10.015, 4.11, 11.016], [2.869, 6.903, 3.681], [9.104, 6.781, 7.457], [8.143, 10.371, 0.968], [7.721, 5.752, 10.342], [5.718, 10.503, 5.979], [2.772, 9.627, 5.951], [4.653, 5.589, 10.624], [1.902, 4.852, 5.604], [8.944, 3.769, 8.734], [3.67, 9.393, 8.761], [11.007, 7.863, 1.42], [1.952, 9.369, 2.722], [5.243, 2.318, 4.981], [9.03, 8.908, 3.843], [0.848, 8.602, 9.495], [4.257, 10.865, 0.583], [6.512, 5.169, 4.202], [10.625, 8.832, 6.881], [8.165, 1.858, 0.062], [6.394, 0.003, 9.474], [6.129, 8.529, 10.967], [11.009, 6.044, 9.716], [9.799, 1.871, 2.045], [1.146, 10.946, 7.681], [8.365, 3.198, 3.794], [0.19, 10.594, 4.419], [8.992, 8.087, 10.258], [4.055, 0.811, 7.478], [3.304, 3.473, 0.406], [7.546, 0.698, 3.737], [0.186, 7.482, 4.403], [10.984, 10.444, 1.49], [7.543, 8.068, 5.674]], "Sn": [[2.659, 1.391, 0.45], [5.283, 10.318, 7.983], [3.234, 8.788, 4.248], [9.888, 0.664, 0.329], [3.099, 5.548, 7.069], [8.735, 4.858, 6.993], [7.753, 2.132, 2.145], [9.569, 7.57, 5.642], [6.308, 6.603, 0.4], [7.914, 3.762, 10.466], [5.764, 3.881, 6.088], [10.94, 9.088, 3.121], [4.796, 6.119, 3.859], [4.193, 3.76, 9.593], [4.092, 0.782, 5.526], [8.426, 1.791, 5.216], [7.792, 9.657, 10.08], [7.293, 9.878, 4.804], [1.243, 9.195, 0.442], [1.887, 9.12, 7.702], [6.064, 7.313, 6.871], [8.221, 5.169, 3.196], [3.424, 5.287, 1.251], [10.991, 4.081, 9.09], [0.048, 3.513, 1.675]], "Zn": [[2.307, 1.157, 8.515], [7.929, 8.809, 2.073], [10.146, 7.835, 8.713], [5.739, 1.342, 10.692], [4.237, 9.14, 10.66], [2.857, 3.045, 3.651], [1.578, 0.48, 3.565]]}}, "run_times": ["melt and quench on the learned potential PET-MAD-S 1.6 (with VASP's single points, to correct its pressure), 4 runs (99 to 104 atoms): 3,632 to 5,500 s each on 16 vCPUs (AMD EPYC).", "r²SCAN+rVV10 relaxation in VASP, 6 runs (99 to 104 atoms): 704 to 3,424 s each on 16 vCPUs (AMD EPYC, Intel Xeon).", "r²SCAN response to a field in VASP, 4 runs (99 to 102 atoms): 2,114 to 2,940 s each on 16 vCPUs (AMD EPYC).", "r²SCAN+rVV10 force constants in VASP, 4 runs (99 to 102 atoms): 1,247 to 1,486 s each on 16 vCPUs (AMD EPYC).", "r²SCAN+rVV10 elastic constants in VASP, 6 runs (99 to 104 atoms): 2,382 to 4,051 s each on 16 vCPUs (AMD EPYC, Intel Xeon).", "HSE06 levels in VASP, 4 runs (99 to 102 atoms): 182 to 407 s each on 16 vCPUs (AMD EPYC).", "r²SCAN optical spectrum in VASP, 4 runs (99 to 102 atoms): 1,373 to 2,480 s each on 16 vCPUs (AMD EPYC).", "melt and quench on the learned potential PET-MAD-S 1.6, 2 runs (102 atoms): 2,024 to 2,833 s each on 16 vCPUs (AMD EPYC, Intel Xeon)."]}